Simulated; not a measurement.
{"formula": "La2Ir5AlB2", "space_group": "P4/mbm", "property": "Mössbauer parameters", "of": {"nucleus": "193Ir"}, "method": {"name": "r²SCAN", "program": "dft", "known_error": "These runs use's own PAW data, which differ from the ground state's."}, "notes": ["Spin–orbit coupling is left out, which can move the gradients at and beside Ir. In our tests it moved some heavy elements' by next to nothing, and Bi's in Bi₂Se₃ by over half."], "structure": {"cell": {"a": 9.889, "c": 3.146}, "sites": [["La", "4g", 0.1791, 0.6791, 0], ["Ir", "2c", 0, 0.5, 0.5], ["Ir", "8j", 0.067, 0.2244, 0.5], ["Al", "2a", 0, 0, 0], ["B", "4g", 0.3809, 0.8809, 0]], "relaxed_in": "r²SCAN", "starting_structure": "a guess, made by putting other elements into a known structure and scaling its cell"}, "values": {"sites": {"Ir1": {"isomer_shift_mm_per_s": 0.13, "quadrupole_splitting_mm_per_s": -2.51, "Vzz_1e21_V_per_m2": -15.0, "asymmetry": 0.71, "Vzz_axis": "at right angles to c"}, "Ir2": {"isomer_shift_mm_per_s": -0.17, "quadrupole_splitting_mm_per_s": 2.38, "Vzz_1e21_V_per_m2": 15.1, "asymmetry": 0.33, "Vzz_axis": "at right angles to c"}}, "mean_isomer_shift_mm_per_s": -0.11}, "ground_state": {"method": "r²SCAN", "program": "dft", "energy_above_hull_meV_per_atom": 236, "magnetic_order": "none"}, "notes_on_the_results": {"notes": ["The parameters are for atoms at rest. Velocities are for the γ ray of 73 keV. The splitting has the sign of eQVzz, for the ground level's tabulated quadrupole moment Q of +751 mb (Stone, IAEA, INDC(NDS)-0833, 2021). A site's number counts its element's sites in the structure's order.", "By Löwdin's projections in the DFT code, Ir1's d orbitals hold 7.85 electrons, and dxy + dx²−y² − (dxz + dyz)/2 − dz² is +0.20, with z along the axis of Vzz; Ir2's d orbitals hold 7.96 electrons, and dxy + dx²−y² − (dxz + dyz)/2 − dz² is −0.17, with z along the axis of Vzz. These counts move charge from anions to cations, so they compare only between sites with like neighbours, and to about 0.03 electron. A positive imbalance makes Vzz more positive, but uneven p orbitals, which aren't counted, often outweigh it.", "The isomer shift is against Ir metal, from the density at the nucleus by a straight line that is fitted to the measured shifts of 7 sites. So few sites make the known error itself unsure, and five of them are complex ions, which we calculated in salts of our own choice."]}, "run_times": {"this_property": ["r²SCAN single point with electric field gradients (20 atoms, 600 k-points): 4.2 min on 4 vCPUs (Intel Xeon).", "r²SCAN single point with electric field gradients on a coarser k-mesh as a check (20 atoms, 288 k-points): 68 s on 4 vCPUs (Intel Xeon).", "r²SCAN single point (20 atoms, 288 k-points): 17 s on 16 vCPUs (AMD EPYC).", "Together these used 26 vCPU-minutes."]}}